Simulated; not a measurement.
{"material": "amorphous Hf₀.₆Nb₀.₄O₁.₆N₀.₄ on GaN", "family": "amorphous insulators on GaN and silicon carbide", "design": {"channel": "GaN", "host": "Hf", "guest": "Nb", "share": 0.4, "nitrogen": 0.2}, "what": "one periodic stack of amorphous Hf₀.₆Nb₀.₄O₁.₆N₀.₄ and GaN(0001), with two interfaces", "formula": "Ga120Hf21Nb14H18N136O62", "method": "Quenched from the melt with the learned potential PET-MAD, and partly relaxed in r²SCAN with the channel's inner planes held. The barriers use this stack's line-up, HSE06 edges for the channel, and dielectric-dependent PBE0 edges for the vibrating glass. The channel is two mirrored halves, whose backs are capped with hydrogen and face each other across a gap.", "check_against_measurements": {"summary": "Barriers for holes were compared with 18 photoemission values from three groups, mostly of simple oxides on GaN. A change of insulator within one group's values was 0.63 eV off, against 1.03 eV for predicting no change, but among the metal oxides alone it was hardly better than predicting no change. Barriers for electrons failed the same check (1.6 eV off, no better than no change), and oxynitrides, the interface's own dipole and the other properties are unchecked.", "properties": {"barrier for holes": {"bar": "missed, with an error in a change of 0.63 eV, where 0.5 was allowed and predicting no change gives 1.03", "least_change_taken_as_resolved": "0.65 eV"}}, "failed": {"barrier for electrons": "an error in a change of 1.63 eV, against a bar of 0.50 and 1.60 for predicting no change"}}, "known_limit": "Against 12 measured cases on GaN and SiC, ten of this method's conduction edges were within about 0.8 eV, as often high as low. MgO's was about 3 eV too low, and that of an oxide of Al and Ti 1.5 eV too high. So a change in the barrier for electrons between insulators was no better than predicting none.", "caveats": ["By our own rule, a cell is partly crystallised if its cations' strongest Bragg peak is over half a perfect crystal's. Glassy ones have 0.15 to 0.4 of it, and some lie between.", "The hybrid's gaps of these glasses can miss those of real films by about 2 eV either way. Silica's is 9.9 eV against a measured 8.9 (Afanas'ev and Stesmans, 2000), and MgO's barriers on GaN are 2.3 eV for holes and 0.1 for electrons, against a measured 1.2 and 2.8 (Supardan and colleagues, 2019)."], "against_photoemission": "This very pair wasn't compared. In the check's HfO₂ on GaN, the barrier for holes is 0.31 eV above the median of 2 series of measurements (whose values span 1.3 eV). Nitrogen moves the valence edge, and this design may miss by another amount.", "quench_ps": 13.8, "partly_crystallised": false, "strongest_bragg_peak_of_the_cations": 0.412, "barriers_ev": {"electrons": 0.915, "holes": -0.181}, "r2scan_gap_at_one_k_point_ev": 1.204, "largest_force_left_ev_angstrom": 0.149, "structure_from_learned_potential": {"lattice_angstrom": [[9.567, 5.524, 0.0], [-9.567, 5.524, 0.0], [0.0, 0.0, 44.586]], "sites_fractional": [["Ga", 0.9999, 0.4987, 0.6214], ["Ga", 0.1738, 0.8409, 0.6311], ["Ga", 0.0021, 0.001, 0.6288], ["Ga", 0.1712, 0.3326, 0.6299], ["Ga", 0.3391, 0.6687, 0.6224], ["Ga", 0.3363, 0.1679, 0.6305], ["Ga", 0.5086, 0.4989, 0.6291], ["Ga", 0.664, 0.8282, 0.6331], ["Ga", 0.5059, 0.0056, 0.6281], ["Ga", 0.6678, 0.3304, 0.63], ["Ga", 0.8371, 0.6708, 0.6275], ["Ga", 0.8381, 0.1656, 0.6285], ["N", 0.1695, 0.6685, 0.6161], ["N", 0.3371, 0.0007, 0.6143], ["N", 0.1698, 0.168, 0.6147], ["N", 0.3388, 0.5003, 0.6164], ["N", 0.5036, 0.8363, 0.6149], ["N", 0.5033, 0.3311, 0.6144], ["N", 0.6692, 0.6686, 0.6146], ["N", 0.8298, 0.9937, 0.6154], ["N", 0.6737, 0.1697, 0.6143], ["N", 0.8339, 0.5002, 0.6143], ["N", 0.0062, 0.8354, 0.6145], ["N", 0.0067, 0.3355, 0.6141], ["Ga", 0.1673, 0.6692, 0.5697], ["Ga", 0.3338, 0.0007, 0.5711], ["Ga", 0.1675, 0.1661, 0.5711], ["Ga", 0.3341, 0.4979, 0.5706], ["Ga", 0.5033, 0.8362, 0.5704], ["Ga", 0.5, 0.332, 0.5711], ["Ga", 0.6667, 0.6677, 0.5711], ["Ga", 0.8324, 0.998, 0.5715], ["Ga", 0.6676, 0.1676, 0.5708], ["Ga", 0.8308, 0.4995, 0.57], ["Ga", 0.0011, 0.8343, 0.5709], ["Ga", 0.0006, 0.3314, 0.5699], ["N", 0.0, 0.5, 0.5567], ["N", 0.1667, 0.8333, 0.5567], ["N", 0.0, 0.0, 0.5567], ["N", 0.1667, 0.3333, 0.5567], ["N", 0.3333, 0.6667, 0.5567], ["N", 0.3333, 0.1667, 0.5567], ["N", 0.5, 0.5, 0.5567], ["N", 0.6667, 0.8333, 0.5567], ["N", 0.5, 0.0, 0.5567], ["N", 0.6667, 0.3333, 0.5567], ["N", 0.8333, 0.6667, 0.5567], ["N", 0.8333, 0.1667, 0.5567], ["Ga", 0.0, 0.5, 0.5128], ["Ga", 0.1667, 0.8333, 0.5128], ["Ga", 0.0, 0.0, 0.5128], ["Ga", 0.1667, 0.3333, 0.5128], ["Ga", 0.3333, 0.6667, 0.5128], ["Ga", 0.3333, 0.1667, 0.5128], ["Ga", 0.5, 0.5, 0.5128], ["Ga", 0.6667, 0.8333, 0.5128], ["Ga", 0.5, 0.0, 0.5128], ["Ga", 0.6667, 0.3333, 0.5128], ["Ga", 0.8333, 0.6667, 0.5128], ["Ga", 0.8333, 0.1667, 0.5128], ["N", 0.1667, 0.6667, 0.4984], ["N", 0.3333, 1.0, 0.4984], ["N", 0.1667, 0.1667, 0.4984], ["N", 0.3333, 0.5, 0.4984], ["N", 0.5, 0.8333, 0.4984], ["N", 0.5, 0.3333, 0.4984], ["N", 0.6667, 0.6667, 0.4984], ["N", 0.8333, 1.0, 0.4984], ["N", 0.6667, 0.1667, 0.4984], ["N", 0.8333, 0.5, 0.4984], ["N", 0.0, 0.8333, 0.4984], ["N", 1.0, 0.3333, 0.4984], ["Ga", 0.1667, 0.6667, 0.4545], ["Ga", 0.3333, 1.0, 0.4545], ["Ga", 0.1667, 0.1667, 0.4545], ["Ga", 0.3333, 0.5, 0.4545], ["Ga", 0.5, 0.8333, 0.4545], ["Ga", 0.5, 0.3333, 0.4545], ["Ga", 0.6667, 0.6667, 0.4545], ["Ga", 0.8333, 1.0, 0.4545], ["Ga", 0.6667, 0.1667, 0.4545], ["Ga", 0.8333, 0.5, 0.4545], ["Ga", 0.0, 0.8333, 0.4545], ["Ga", 1.0, 0.3333, 0.4545], ["N", 0.0, 0.5, 0.4402], ["N", 0.1667, 0.8333, 0.4402], ["N", 0.0, 0.0, 0.4402], ["N", 0.1667, 0.3333, 0.4402], ["N", 0.3333, 0.6667, 0.4402], ["N", 0.3333, 0.1667, 0.4402], ["N", 0.5, 0.5, 0.4402], ["N", 0.6667, 0.8333, 0.4402], ["N", 0.5, 0.0, 0.4402], ["N", 0.6667, 0.3333, 0.4402], ["N", 0.8333, 0.6667, 0.4402], ["N", 0.8333, 0.1667, 0.4402], ["Ga", 0.0, 0.5, 0.3963], ["Ga", 0.1667, 0.8333, 0.3963], ["Ga", 0.0, 0.0, 0.3963], ["Ga", 0.1667, 0.3333, 0.3963], ["Ga", 0.3333, 0.6667, 0.3963], ["Ga", 0.3333, 0.1667, 0.3963], ["Ga", 0.5, 0.5, 0.3963], ["Ga", 0.6667, 0.8333, 0.3963], ["Ga", 0.5, 0.0, 0.3963], ["Ga", 0.6667, 0.3333, 0.3963], ["Ga", 0.8333, 0.6667, 0.3963], ["Ga", 0.8333, 0.1667, 0.3963], ["N", 0.1667, 0.6667, 0.3819], ["N", 0.3333, 1.0, 0.3819], ["N", 0.1667, 0.1667, 0.3819], ["N", 0.3333, 0.5, 0.3819], ["N", 0.5, 0.8333, 0.3819], ["N", 0.5, 0.3333, 0.3819], ["N", 0.6667, 0.6667, 0.3819], ["N", 0.8333, 1.0, 0.3819], ["N", 0.6667, 0.1667, 0.3819], ["N", 0.8333, 0.5, 0.3819], ["N", 0.0, 0.8333, 0.3819], ["N", 1.0, 0.3333, 0.3819], ["H", 0.3333, 1.0, 0.3591], ["H", 0.1667, 0.1667, 0.3591], ["H", 0.3333, 0.5, 0.3591], ["H", 0.5, 0.8333, 0.3591], ["H", 0.6667, 0.6667, 0.3591], ["H", 0.6667, 0.1667, 0.3591], ["H", 0.8333, 0.5, 0.3591], ["H", 0.0, 0.8333, 0.3591], ["H", 1.0, 0.3333, 0.3591], ["Ga", 0.9966, 0.5044, 0.0007], ["Ga", 0.164, 0.8394, 0.0022], ["Ga", 0.0015, 0.0076, 0.0013], ["Ga", 0.1619, 0.3371, 0.0005], ["Ga", 0.3292, 0.667, 0.0016], ["Ga", 0.3349, 0.1756, 0.9973], ["Ga", 0.4993, 0.5074, 0.9994], ["Ga", 0.6687, 0.8369, 0.0013], ["Ga", 0.4964, 0.0039, 0.999], ["Ga", 0.6624, 0.3391, 0.0003], ["Ga", 0.8324, 0.6707, 0.0008], ["Ga", 0.8254, 0.1682, 0.9975], ["N", 0.164, 0.6704, 0.0146], ["N", 0.3327, 0.0068, 0.014], ["N", 0.1681, 0.1715, 0.0143], ["N", 0.3313, 0.5016, 0.015], ["N", 0.499, 0.8364, 0.0134], ["N", 0.4972, 0.3401, 0.0141], ["N", 0.6657, 0.6701, 0.0149], ["N", 0.8336, 0.0067, 0.0144], ["N", 0.6602, 0.1701, 0.0144], ["N", 0.8305, 0.5039, 0.0151], ["N", 0.9979, 0.8392, 0.0156], ["N", 0.9929, 0.3351, 0.0138], ["Ga", 0.1661, 0.6667, 0.0585], ["Ga", 0.3342, 0.0019, 0.0578], ["Ga", 0.1677, 0.1673, 0.058], ["Ga", 0.3334, 0.4995, 0.0584], ["Ga", 0.5001, 0.8343, 0.058], ["Ga", 0.4993, 0.3339, 0.0578], ["Ga", 0.6664, 0.6665, 0.0584], ["Ga", 0.8338, 0.0017, 0.0581], ["Ga", 0.6661, 0.1671, 0.0578], ["Ga", 0.8327, 0.5002, 0.0585], ["Ga", 0.9995, 0.8341, 0.0588], ["Ga", 0.9986, 0.333, 0.0577], ["N", 0.0, 0.5, 0.0726], ["N", 0.1667, 0.8333, 0.0726], ["N", 0.0, 0.0, 0.0726], ["N", 0.1667, 0.3333, 0.0726], ["N", 0.3333, 0.6667, 0.0726], ["N", 0.3333, 0.1667, 0.0726], ["N", 0.5, 0.5, 0.0726], ["N", 0.6667, 0.8333, 0.0726], ["N", 0.5, 0.0, 0.0726], ["N", 0.6667, 0.3333, 0.0726], ["N", 0.8333, 0.6667, 0.0726], ["N", 0.8333, 0.1667, 0.0726], ["Ga", 0.0, 0.5, 0.1165], ["Ga", 0.1667, 0.8333, 0.1165], ["Ga", 0.0, 0.0, 0.1165], ["Ga", 0.1667, 0.3333, 0.1165], ["Ga", 0.3333, 0.6667, 0.1165], ["Ga", 0.3333, 0.1667, 0.1165], ["Ga", 0.5, 0.5, 0.1165], ["Ga", 0.6667, 0.8333, 0.1165], ["Ga", 0.5, 0.0, 0.1165], ["Ga", 0.6667, 0.3333, 0.1165], ["Ga", 0.8333, 0.6667, 0.1165], ["Ga", 0.8333, 0.1667, 0.1165], ["N", 0.1667, 0.6667, 0.1309], ["N", 0.3333, 1.0, 0.1309], ["N", 0.1667, 0.1667, 0.1309], ["N", 0.3333, 0.5, 0.1309], ["N", 0.5, 0.8333, 0.1309], ["N", 0.5, 0.3333, 0.1309], ["N", 0.6667, 0.6667, 0.1309], ["N", 0.8333, 1.0, 0.1309], ["N", 0.6667, 0.1667, 0.1309], ["N", 0.8333, 0.5, 0.1309], ["N", 0.0, 0.8333, 0.1309], ["N", 1.0, 0.3333, 0.1309], ["Ga", 0.1667, 0.6667, 0.1748], ["Ga", 0.3333, 1.0, 0.1748], ["Ga", 0.1667, 0.1667, 0.1748], ["Ga", 0.3333, 0.5, 0.1748], ["Ga", 0.5, 0.8333, 0.1748], ["Ga", 0.5, 0.3333, 0.1748], ["Ga", 0.6667, 0.6667, 0.1748], ["Ga", 0.8333, 1.0, 0.1748], ["Ga", 0.6667, 0.1667, 0.1748], ["Ga", 0.8333, 0.5, 0.1748], ["Ga", 0.0, 0.8333, 0.1748], ["Ga", 1.0, 0.3333, 0.1748], ["N", 0.0, 0.5, 0.1891], ["N", 0.1667, 0.8333, 0.1891], ["N", 0.0, 0.0, 0.1891], ["N", 0.1667, 0.3333, 0.1891], ["N", 0.3333, 0.6667, 0.1891], ["N", 0.3333, 0.1667, 0.1891], ["N", 0.5, 0.5, 0.1891], ["N", 0.6667, 0.8333, 0.1891], ["N", 0.5, 0.0, 0.1891], ["N", 0.6667, 0.3333, 0.1891], ["N", 0.8333, 0.6667, 0.1891], ["N", 0.8333, 0.1667, 0.1891], ["Ga", 0.0, 0.5, 0.233], ["Ga", 0.1667, 0.8333, 0.233], ["Ga", 0.0, 0.0, 0.233], ["Ga", 0.1667, 0.3333, 0.233], ["Ga", 0.3333, 0.6667, 0.233], ["Ga", 0.3333, 0.1667, 0.233], ["Ga", 0.5, 0.5, 0.233], ["Ga", 0.6667, 0.8333, 0.233], ["Ga", 0.5, 0.0, 0.233], ["Ga", 0.6667, 0.3333, 0.233], ["Ga", 0.8333, 0.6667, 0.233], ["Ga", 0.8333, 0.1667, 0.233], ["N", 0.1667, 0.6667, 0.2474], ["N", 0.3333, 1.0, 0.2474], ["N", 0.1667, 0.1667, 0.2474], ["N", 0.3333, 0.5, 0.2474], ["N", 0.5, 0.8333, 0.2474], ["N", 0.5, 0.3333, 0.2474], ["N", 0.6667, 0.6667, 0.2474], ["N", 0.8333, 1.0, 0.2474], ["N", 0.6667, 0.1667, 0.2474], ["N", 0.8333, 0.5, 0.2474], ["N", 0.0, 0.8333, 0.2474], ["N", 1.0, 0.3333, 0.2474], ["H", 0.3333, 1.0, 0.2702], ["H", 0.1667, 0.1667, 0.2702], ["H", 0.3333, 0.5, 0.2702], ["H", 0.5, 0.8333, 0.2702], ["H", 0.6667, 0.6667, 0.2702], ["H", 0.6667, 0.1667, 0.2702], ["H", 0.8333, 0.5, 0.2702], ["H", 0.0, 0.8333, 0.2702], ["H", 1.0, 0.3333, 0.2702], ["O", 0.4317, 0.821, 0.7297], ["Nb", 0.8635, 0.8628, 0.937], ["N", 0.0819, 0.8037, 0.8011], ["Nb", 0.7032, 0.5159, 0.6909], ["O", 0.1714, 0.6106, 0.7992], ["Hf", 0.5806, 0.7789, 0.7155], ["O", 0.4168, 0.9715, 0.8988], ["O", 0.1116, 0.5571, 0.7411], ["N", 0.3442, 0.1848, 0.9542], ["O", 0.9567, 0.3262, 0.9084], ["O", 0.6581, 0.6112, 0.7224], ["O", 0.6035, 0.7771, 0.6717], ["Nb", 0.3447, 0.409, 0.76], ["O", 0.1785, 0.3419, 0.7795], ["O", 0.3907, 0.5704, 0.7356], ["O", 0.9435, 0.7984, 0.9083], ["Nb", 0.324, 0.7632, 0.8896], ["Nb", 0.3656, 0.023, 0.6919], ["O", 0.1548, 0.8445, 0.9607], ["O", 0.9079, 0.3894, 0.7931], ["O", 0.4732, 0.9819, 0.9568], ["O", 0.7374, 0.8453, 0.7474], ["N", 0.4821, 0.7623, 0.9117], ["O", 0.1472, 0.9377, 0.8493], ["O", 0.0388, 0.0257, 0.7921], ["O", 0.3625, 0.8676, 0.7841], ["O", 0.694, 0.0853, 0.8957], ["O", 0.2735, 0.2392, 0.8294], ["Hf", 0.8182, 0.3372, 0.936], ["O", 0.3545, 0.3971, 0.9159], ["O", 0.2924, 0.245, 0.7392], ["N", 0.9987, 0.8489, 0.7312], ["O", 0.8877, 0.1408, 0.7941], ["O", 0.9717, 0.5154, 0.959], ["O", 0.5094, 0.5342, 0.9573], ["Hf", 0.7435, 0.1977, 0.809], ["N", 0.5944, 0.2431, 0.7879], ["O", 0.8806, 0.6536, 0.8436], ["O", 0.0089, 0.1134, 0.7315], ["Nb", 0.3125, 0.6131, 0.8287], ["N", 0.32, 0.0834, 0.7883], ["Hf", 0.1832, 0.2137, 0.9318], ["Nb", 0.0129, 0.1677, 0.6899], ["O", 0.6468, 0.0506, 0.7741], ["N", 0.8493, 0.6703, 0.6704], ["O", 0.6938, 0.9962, 0.7134], ["O", 0.5923, 0.4711, 0.8365], ["Nb", 0.9919, 0.6823, 0.9333], ["O", 0.1771, 0.7681, 0.9107], ["Hf", 0.8146, 0.0563, 0.7527], ["Nb", 0.4881, 0.2771, 0.8149], ["Hf", 0.1585, 0.0463, 0.7555], ["O", 0.2338, 0.5533, 0.8964], ["O", 0.694, 0.8506, 0.9593], ["Nb", 0.2629, 0.9183, 0.8155], ["O", 0.0051, 0.0211, 0.9575], ["O", 0.992, 0.0439, 0.8487], ["O", 0.8936, 0.5376, 0.9062], ["Hf", 0.3027, 0.9948, 0.9339], ["O", 0.1722, 0.0365, 0.9099], ["N", 0.8578, 0.2633, 0.7323], ["N", 0.3118, 0.7818, 0.8474], ["O", 0.4256, 0.219, 0.8918], ["Hf", 0.2347, 0.13, 0.8681], ["N", 0.1808, 0.8515, 0.6739], ["O", 0.8238, 0.5012, 0.7219], ["N", 0.0004, 0.0003, 0.672], ["O", 0.31, 0.6277, 0.9609], ["O", 0.6371, 0.5303, 0.8991], ["Hf", 0.5653, 0.1417, 0.8744], ["O", 0.6724, 0.3094, 0.9032], ["Hf", 0.9504, 0.8626, 0.8264], ["O", 0.5481, 0.4816, 0.6683], ["O", 0.648, 0.0488, 0.8412], ["Hf", 0.3083, 0.6823, 0.761], ["Hf", 0.6368, 0.9746, 0.934], ["O", 0.004, 0.4975, 0.8544], ["Nb", 0.0638, 0.387, 0.8752], ["N", 0.7756, 0.1555, 0.9568], ["Hf", 0.5242, 0.3687, 0.9266], ["Hf", 0.8186, 0.7032, 0.7533], ["Nb", 0.3915, 0.5819, 0.9308], ["Hf", 0.0755, 0.2137, 0.8171], ["O", 0.9246, 0.2266, 0.8483], ["O", 0.5387, 0.1472, 0.7203], ["O", 0.2839, 0.9881, 0.7327], ["Nb", 0.9233, 0.4438, 0.7497], ["O", 0.1862, 0.4179, 0.8373], ["O", 0.7807, 0.7365, 0.7952], ["N", 0.8573, 0.7051, 0.9592], ["O", 0.4844, 0.4231, 0.7854], ["O", 0.7941, 0.9369, 0.9063], ["O", 0.4115, 0.105, 0.8421], ["Hf", 0.5989, 0.6465, 0.8212], ["Hf", 0.7471, 0.4919, 0.871], ["O", 0.525, 0.0253, 0.6693], ["O", 0.6807, 0.307, 0.8438], ["Hf", 0.9868, 0.5897, 0.8137], ["O", 0.8753, 0.575, 0.7749], ["N", 0.4285, 0.6403, 0.7942], ["Nb", 0.0114, 0.8395, 0.6892], ["N", 0.8687, 0.1805, 0.6698], ["O", 0.7442, 0.8318, 0.8427], ["O", 0.1668, 0.3171, 0.6713], ["O", 0.1489, 0.3261, 0.96], ["O", 0.1351, 0.2403, 0.8876], ["Hf", 0.7109, 0.1763, 0.6976], ["O", 0.4634, 0.6348, 0.8525], ["Hf", 0.7948, 0.0156, 0.8641], ["O", 0.6628, 0.3633, 0.9587], ["O", 0.7021, 0.3438, 0.6717], ["N", 0.3469, 0.1513, 0.6719], ["Hf", 0.4689, 0.058, 0.7617]]}, "structure_after_r2scan": {"lattice_angstrom": [[9.567, 5.524, 0.0], [-9.567, 5.524, 0.0], [0.0, 0.0, 44.586]], "sites_fractional": [["Ga", 0.9993, 0.4961, 0.6224], ["Ga", 0.1742, 0.8396, 0.6315], ["Ga", 0.9999, 0.9991, 0.6308], ["Ga", 0.169, 0.3285, 0.6312], ["Ga", 0.3396, 0.6665, 0.624], ["Ga", 0.3361, 0.1657, 0.6314], ["Ga", 0.5101, 0.497, 0.6309], ["Ga", 0.6621, 0.8257, 0.6327], ["Ga", 0.5046, 0.0018, 0.6284], ["Ga", 0.6649, 0.3249, 0.628], ["Ga", 0.8373, 0.6662, 0.6295], ["Ga", 0.8356, 0.1624, 0.6289], ["N", 0.1696, 0.6661, 0.6162], ["N", 0.3369, 0.9994, 0.6142], ["N", 0.1683, 0.1651, 0.6154], ["N", 0.3387, 0.4973, 0.6174], ["N", 0.5023, 0.8331, 0.6144], ["N", 0.5014, 0.33, 0.6143], ["N", 0.6704, 0.6656, 0.6154], ["N", 0.8291, 0.9914, 0.6156], ["N", 0.6719, 0.1647, 0.6135], ["N", 0.8336, 0.4975, 0.6141], ["N", 0.0041, 0.8329, 0.6154], ["N", 0.0064, 0.3332, 0.6144], ["Ga", 0.1675, 0.669, 0.5703], ["Ga", 0.3338, 0.0008, 0.5713], ["Ga", 0.1671, 0.1655, 0.5719], ["Ga", 0.3341, 0.4975, 0.5714], ["Ga", 0.5027, 0.8356, 0.5706], ["Ga", 0.4992, 0.3321, 0.5712], ["Ga", 0.6672, 0.6672, 0.5718], ["Ga", 0.8325, 0.9977, 0.572], ["Ga", 0.6673, 0.1665, 0.5706], ["Ga", 0.8314, 0.5, 0.5702], ["Ga", 0.0006, 0.8341, 0.5718], ["Ga", 0.0007, 0.3313, 0.5704], ["N", 0.0, 0.5, 0.5567], ["N", 0.1667, 0.8333, 0.5567], ["N", 0.0, 0.0, 0.5567], ["N", 0.1667, 0.3333, 0.5567], ["N", 0.3333, 0.6667, 0.5567], ["N", 0.3333, 0.1667, 0.5567], ["N", 0.5, 0.5, 0.5567], ["N", 0.6667, 0.8333, 0.5567], ["N", 0.5, 0.0, 0.5567], ["N", 0.6667, 0.3333, 0.5567], ["N", 0.8333, 0.6667, 0.5567], ["N", 0.8333, 0.1667, 0.5567], ["Ga", 0.0, 0.5, 0.5128], ["Ga", 0.1667, 0.8333, 0.5128], ["Ga", 0.0, 0.0, 0.5128], ["Ga", 0.1667, 0.3333, 0.5128], ["Ga", 0.3333, 0.6667, 0.5128], ["Ga", 0.3333, 0.1667, 0.5128], ["Ga", 0.5, 0.5, 0.5128], ["Ga", 0.6667, 0.8333, 0.5128], ["Ga", 0.5, 0.0, 0.5128], ["Ga", 0.6667, 0.3333, 0.5128], ["Ga", 0.8333, 0.6667, 0.5128], ["Ga", 0.8333, 0.1667, 0.5128], ["N", 0.1667, 0.6667, 0.4984], ["N", 0.3333, 1.0, 0.4984], ["N", 0.1667, 0.1667, 0.4984], ["N", 0.3333, 0.5, 0.4984], ["N", 0.5, 0.8333, 0.4984], ["N", 0.5, 0.3333, 0.4984], ["N", 0.6667, 0.6667, 0.4984], ["N", 0.8333, 1.0, 0.4984], ["N", 0.6667, 0.1667, 0.4984], ["N", 0.8333, 0.5, 0.4984], ["N", 0.0, 0.8333, 0.4984], ["N", 1.0, 0.3333, 0.4984], ["Ga", 0.1667, 0.6667, 0.4545], ["Ga", 0.3333, 1.0, 0.4545], ["Ga", 0.1667, 0.1667, 0.4545], ["Ga", 0.3333, 0.5, 0.4545], ["Ga", 0.5, 0.8333, 0.4545], ["Ga", 0.5, 0.3333, 0.4545], ["Ga", 0.6667, 0.6667, 0.4545], ["Ga", 0.8333, 1.0, 0.4545], ["Ga", 0.6667, 0.1667, 0.4545], ["Ga", 0.8333, 0.5, 0.4545], ["Ga", 0.0, 0.8333, 0.4545], ["Ga", 1.0, 0.3333, 0.4545], ["N", 0.0, 0.5, 0.4402], ["N", 0.1667, 0.8333, 0.4402], ["N", 0.0, 0.0, 0.4402], ["N", 0.1667, 0.3333, 0.4402], ["N", 0.3333, 0.6667, 0.4402], ["N", 0.3333, 0.1667, 0.4402], ["N", 0.5, 0.5, 0.4402], ["N", 0.6667, 0.8333, 0.4402], ["N", 0.5, 0.0, 0.4402], ["N", 0.6667, 0.3333, 0.4402], ["N", 0.8333, 0.6667, 0.4402], ["N", 0.8333, 0.1667, 0.4402], ["Ga", 0.0, 0.5, 0.3963], ["Ga", 0.1667, 0.8333, 0.3963], ["Ga", 0.0, 0.0, 0.3963], ["Ga", 0.1667, 0.3333, 0.3963], ["Ga", 0.3333, 0.6667, 0.3963], ["Ga", 0.3333, 0.1667, 0.3963], ["Ga", 0.5, 0.5, 0.3963], ["Ga", 0.6667, 0.8333, 0.3963], ["Ga", 0.5, 0.0, 0.3963], ["Ga", 0.6667, 0.3333, 0.3963], ["Ga", 0.8333, 0.6667, 0.3963], ["Ga", 0.8333, 0.1667, 0.3963], ["N", 0.1667, 0.6667, 0.3819], ["N", 0.3333, 1.0, 0.3819], ["N", 0.1667, 0.1667, 0.3819], ["N", 0.3333, 0.5, 0.3819], ["N", 0.5, 0.8333, 0.3819], ["N", 0.5, 0.3333, 0.3819], ["N", 0.6667, 0.6667, 0.3819], ["N", 0.8333, 1.0, 0.3819], ["N", 0.6667, 0.1667, 0.3819], ["N", 0.8333, 0.5, 0.3819], ["N", 0.0, 0.8333, 0.3819], ["N", 1.0, 0.3333, 0.3819], ["H", 0.3333, 1.0, 0.3591], ["H", 0.1667, 0.1667, 0.3591], ["H", 0.3333, 0.5, 0.3591], ["H", 0.5, 0.8333, 0.3591], ["H", 0.6667, 0.6667, 0.3591], ["H", 0.6667, 0.1667, 0.3591], ["H", 0.8333, 0.5, 0.3591], ["H", 0.0, 0.8333, 0.3591], ["H", 1.0, 0.3333, 0.3591], ["Ga", 0.9962, 0.502, 0.0006], ["Ga", 0.1635, 0.837, 0.0019], ["Ga", 0.001, 0.0057, 0.0012], ["Ga", 0.1641, 0.3367, 0.9999], ["Ga", 0.3286, 0.6647, 0.0015], ["Ga", 0.3345, 0.1717, 0.997], ["Ga", 0.4985, 0.5042, 0.9994], ["Ga", 0.6681, 0.8342, 0.0013], ["Ga", 0.4962, 0.001, 0.9991], ["Ga", 0.662, 0.3367, 0.0], ["Ga", 0.8324, 0.6689, 0.0008], ["Ga", 0.8231, 0.1635, 0.9971], ["N", 0.1633, 0.6684, 0.0146], ["N", 0.3322, 0.0039, 0.0141], ["N", 0.1679, 0.1703, 0.014], ["N", 0.3319, 0.5001, 0.0152], ["N", 0.4989, 0.8339, 0.0136], ["N", 0.4969, 0.3374, 0.0139], ["N", 0.665, 0.6674, 0.0148], ["N", 0.833, 0.0039, 0.0144], ["N", 0.6601, 0.1683, 0.0143], ["N", 0.8301, 0.5016, 0.015], ["N", 0.9981, 0.8381, 0.0155], ["N", 0.9937, 0.3324, 0.0132], ["Ga", 0.166, 0.6666, 0.0584], ["Ga", 0.334, 0.0016, 0.0577], ["Ga", 0.1678, 0.1674, 0.0577], ["Ga", 0.3334, 0.4994, 0.0584], ["Ga", 0.5, 0.834, 0.0579], ["Ga", 0.4993, 0.3336, 0.0576], ["Ga", 0.6662, 0.6662, 0.0583], ["Ga", 0.8337, 0.0014, 0.0581], ["Ga", 0.6659, 0.167, 0.0577], ["Ga", 0.8325, 0.4999, 0.0583], ["Ga", 0.9996, 0.8341, 0.0587], ["Ga", 0.9987, 0.3325, 0.0573], ["N", 0.0, 0.5, 0.0726], ["N", 0.1667, 0.8333, 0.0726], ["N", 0.0, 0.0, 0.0726], ["N", 0.1667, 0.3333, 0.0726], ["N", 0.3333, 0.6667, 0.0726], ["N", 0.3333, 0.1667, 0.0726], ["N", 0.5, 0.5, 0.0726], ["N", 0.6667, 0.8333, 0.0726], ["N", 0.5, 0.0, 0.0726], ["N", 0.6667, 0.3333, 0.0726], ["N", 0.8333, 0.6667, 0.0726], ["N", 0.8333, 0.1667, 0.0726], ["Ga", 0.0, 0.5, 0.1165], ["Ga", 0.1667, 0.8333, 0.1165], ["Ga", 0.0, 0.0, 0.1165], ["Ga", 0.1667, 0.3333, 0.1165], ["Ga", 0.3333, 0.6667, 0.1165], ["Ga", 0.3333, 0.1667, 0.1165], ["Ga", 0.5, 0.5, 0.1165], ["Ga", 0.6667, 0.8333, 0.1165], ["Ga", 0.5, 0.0, 0.1165], ["Ga", 0.6667, 0.3333, 0.1165], ["Ga", 0.8333, 0.6667, 0.1165], ["Ga", 0.8333, 0.1667, 0.1165], ["N", 0.1667, 0.6667, 0.1309], ["N", 0.3333, 1.0, 0.1309], ["N", 0.1667, 0.1667, 0.1309], ["N", 0.3333, 0.5, 0.1309], ["N", 0.5, 0.8333, 0.1309], ["N", 0.5, 0.3333, 0.1309], ["N", 0.6667, 0.6667, 0.1309], ["N", 0.8333, 1.0, 0.1309], ["N", 0.6667, 0.1667, 0.1309], ["N", 0.8333, 0.5, 0.1309], ["N", 0.0, 0.8333, 0.1309], ["N", 1.0, 0.3333, 0.1309], ["Ga", 0.1667, 0.6667, 0.1748], ["Ga", 0.3333, 1.0, 0.1748], ["Ga", 0.1667, 0.1667, 0.1748], ["Ga", 0.3333, 0.5, 0.1748], ["Ga", 0.5, 0.8333, 0.1748], ["Ga", 0.5, 0.3333, 0.1748], ["Ga", 0.6667, 0.6667, 0.1748], ["Ga", 0.8333, 1.0, 0.1748], ["Ga", 0.6667, 0.1667, 0.1748], ["Ga", 0.8333, 0.5, 0.1748], ["Ga", 0.0, 0.8333, 0.1748], ["Ga", 1.0, 0.3333, 0.1748], ["N", 0.0, 0.5, 0.1891], ["N", 0.1667, 0.8333, 0.1891], ["N", 0.0, 0.0, 0.1891], ["N", 0.1667, 0.3333, 0.1891], ["N", 0.3333, 0.6667, 0.1891], ["N", 0.3333, 0.1667, 0.1891], ["N", 0.5, 0.5, 0.1891], ["N", 0.6667, 0.8333, 0.1891], ["N", 0.5, 0.0, 0.1891], ["N", 0.6667, 0.3333, 0.1891], ["N", 0.8333, 0.6667, 0.1891], ["N", 0.8333, 0.1667, 0.1891], ["Ga", 0.0, 0.5, 0.233], ["Ga", 0.1667, 0.8333, 0.233], ["Ga", 0.0, 0.0, 0.233], ["Ga", 0.1667, 0.3333, 0.233], ["Ga", 0.3333, 0.6667, 0.233], ["Ga", 0.3333, 0.1667, 0.233], ["Ga", 0.5, 0.5, 0.233], ["Ga", 0.6667, 0.8333, 0.233], ["Ga", 0.5, 0.0, 0.233], ["Ga", 0.6667, 0.3333, 0.233], ["Ga", 0.8333, 0.6667, 0.233], ["Ga", 0.8333, 0.1667, 0.233], ["N", 0.1667, 0.6667, 0.2474], ["N", 0.3333, 1.0, 0.2474], ["N", 0.1667, 0.1667, 0.2474], ["N", 0.3333, 0.5, 0.2474], ["N", 0.5, 0.8333, 0.2474], ["N", 0.5, 0.3333, 0.2474], ["N", 0.6667, 0.6667, 0.2474], ["N", 0.8333, 1.0, 0.2474], ["N", 0.6667, 0.1667, 0.2474], ["N", 0.8333, 0.5, 0.2474], ["N", 0.0, 0.8333, 0.2474], ["N", 1.0, 0.3333, 0.2474], ["H", 0.3333, 1.0, 0.2702], ["H", 0.1667, 0.1667, 0.2702], ["H", 0.3333, 0.5, 0.2702], ["H", 0.5, 0.8333, 0.2702], ["H", 0.6667, 0.6667, 0.2702], ["H", 0.6667, 0.1667, 0.2702], ["H", 0.8333, 0.5, 0.2702], ["H", 0.0, 0.8333, 0.2702], ["H", 1.0, 0.3333, 0.2702], ["O", 0.4328, 0.8264, 0.7317], ["Nb", 0.8626, 0.8546, 0.9371], ["N", 0.082, 0.786, 0.8], ["Nb", 0.706, 0.4904, 0.6911], ["O", 0.1743, 0.5955, 0.7986], ["Hf", 0.5768, 0.7879, 0.7142], ["O", 0.4243, 0.9538, 0.9002], ["O", 0.1261, 0.5434, 0.7393], ["N", 0.3411, 0.1732, 0.9542], ["O", 0.956, 0.3123, 0.9086], ["O", 0.6774, 0.5512, 0.7281], ["O", 0.5917, 0.7676, 0.6705], ["Nb", 0.3554, 0.4028, 0.7594], ["O", 0.1876, 0.3284, 0.7793], ["O", 0.4077, 0.5729, 0.7355], ["O", 0.9439, 0.7895, 0.9083], ["Nb", 0.3199, 0.7449, 0.8903], ["Nb", 0.3729, 0.0243, 0.6917], ["O", 0.1542, 0.8386, 0.9605], ["O", 0.91, 0.3684, 0.7906], ["O", 0.4705, 0.972, 0.9575], ["O", 0.7326, 0.8186, 0.7434], ["N", 0.4756, 0.7386, 0.9128], ["O", 0.1463, 0.919, 0.8491], ["O", 0.0375, 0.0046, 0.7914], ["O", 0.3719, 0.8549, 0.786], ["O", 0.6949, 0.0658, 0.8947], ["O", 0.2708, 0.2198, 0.8294], ["Hf", 0.8188, 0.3282, 0.936], ["O", 0.3556, 0.3811, 0.9145], ["O", 0.3046, 0.24, 0.739], ["N", 0.0065, 0.8369, 0.7306], ["O", 0.8907, 0.1219, 0.7938], ["O", 0.9697, 0.5073, 0.9591], ["O", 0.5031, 0.5206, 0.9573], ["Hf", 0.7453, 0.1771, 0.8085], ["N", 0.5963, 0.2233, 0.7874], ["O", 0.8825, 0.6349, 0.8416], ["O", 0.0187, 0.0888, 0.7325], ["Nb", 0.3148, 0.595, 0.8295], ["N", 0.3215, 0.0666, 0.7882], ["Hf", 0.1825, 0.203, 0.9314], ["Nb", 0.0062, 0.1681, 0.6928], ["O", 0.656, 0.0384, 0.7724], ["N", 0.8551, 0.6545, 0.6723], ["O", 0.7, 0.9956, 0.714], ["O", 0.5954, 0.4486, 0.8365], ["Nb", 0.9908, 0.6747, 0.9328], ["O", 0.1768, 0.759, 0.911], ["Hf", 0.8244, 0.0348, 0.7528], ["Nb", 0.4903, 0.2564, 0.8141], ["Hf", 0.1624, 0.0364, 0.7547], ["O", 0.2261, 0.5359, 0.8957], ["O", 0.6942, 0.8447, 0.9595], ["Nb", 0.2619, 0.9022, 0.8149], ["O", 0.0034, 0.017, 0.9576], ["O", 0.9917, 0.0259, 0.8484], ["O", 0.8959, 0.5267, 0.9061], ["Hf", 0.304, 0.9851, 0.9332], ["O", 0.1684, 0.0244, 0.9099], ["N", 0.9013, 0.2388, 0.7303], ["N", 0.3121, 0.7618, 0.8479], ["O", 0.4227, 0.1924, 0.893], ["Hf", 0.233, 0.111, 0.8678], ["N", 0.1846, 0.852, 0.6738], ["O", 0.8135, 0.4099, 0.716], ["N", 0.9945, 0.996, 0.6736], ["O", 0.306, 0.6217, 0.9615], ["O", 0.6421, 0.5101, 0.8973], ["Hf", 0.5665, 0.1225, 0.874], ["O", 0.6747, 0.2912, 0.9025], ["Hf", 0.9508, 0.8441, 0.8264], ["O", 0.5575, 0.4807, 0.6696], ["O", 0.6471, 0.0265, 0.8401], ["Hf", 0.3163, 0.6724, 0.7622], ["Hf", 0.6298, 0.9601, 0.9333], ["O", 0.9896, 0.4727, 0.8528], ["Nb", 0.056, 0.365, 0.8744], ["N", 0.7722, 0.1439, 0.9562], ["Hf", 0.5248, 0.3553, 0.9253], ["Hf", 0.8294, 0.6943, 0.7541], ["Nb", 0.3784, 0.5603, 0.9317], ["Hf", 0.0782, 0.197, 0.8167], ["O", 0.9209, 0.2063, 0.8478], ["O", 0.5456, 0.1383, 0.7203], ["O", 0.2897, 0.9806, 0.7321], ["Nb", 0.9422, 0.4191, 0.7476], ["O", 0.1808, 0.4004, 0.8368], ["O", 0.7809, 0.7145, 0.795], ["N", 0.8549, 0.697, 0.9591], ["O", 0.4869, 0.408, 0.7863], ["O", 0.788, 0.9149, 0.9054], ["O", 0.4099, 0.0861, 0.8423], ["Hf", 0.5968, 0.6213, 0.8207], ["Hf", 0.755, 0.4717, 0.8696], ["O", 0.5196, 0.0112, 0.6691], ["O", 0.6819, 0.284, 0.8432], ["Hf", 0.9874, 0.5701, 0.8111], ["O", 0.8954, 0.5606, 0.7677], ["N", 0.4302, 0.6234, 0.7946], ["Nb", 0.0117, 0.8347, 0.689], ["N", 0.8641, 0.1752, 0.6698], ["O", 0.7432, 0.8099, 0.8421], ["O", 0.1593, 0.3116, 0.6726], ["O", 0.1675, 0.3318, 0.959], ["O", 0.132, 0.2276, 0.8867], ["Hf", 0.7304, 0.1937, 0.7003], ["O", 0.4619, 0.6069, 0.8523], ["Hf", 0.7922, 0.993, 0.8632], ["O", 0.6618, 0.3536, 0.9583], ["O", 0.6922, 0.3248, 0.6685], ["N", 0.3504, 0.153, 0.6724], ["Hf", 0.4705, 0.0372, 0.7609]]}, "definitions": "The barrier for holes is the channel's valence edge less the insulator's, and that for electrons is the insulator's conduction edge less the channel's. By our own rule, the glass's valence edge passes over one filled level for every 20 anions, which in oxides usually puts it 0.2 to 0.7 eV under the highest, and with nitrogen can put it further. Its conduction edge passes over up to as many empty levels that are spread over fewer than ten atoms.", "run_times": ["r²SCAN and HSE06 on the channel's crystal (4 atoms): 11 s on 16 vCPUs (Intel Xeon).", "melt, quench and vibrations of the glass with PET-MAD, 6 runs (105 atoms): 1,153 to 2,369 s each on 4 vCPUs (AMD EPYC, Intel Xeon).", "r²SCAN relaxation of the glass in the DFT code, 6 runs (105 atoms): 283 to 1,343 s each on 16 vCPUs (AMD EPYC, Intel Xeon).", "levels of the glass in the DFT code, once with HSE06 and twice with dielectric-dependent PBE0, 6 runs (105 atoms): 607 to 931 s each on 16 vCPUs (Intel Xeon).", "melt and quench of the insulator on the channel with PET-MAD, 10 runs (281 atoms): 701 to 1,917 s each on 16 vCPUs (AMD EPYC, Intel Xeon).", "r²SCAN relaxation of the stack in the DFT code, 10 runs (371 atoms): 555 to 1,282 s each on 16 vCPUs (AMD EPYC, Intel Xeon)."]}